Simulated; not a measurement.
{"material": "monolayer SnS on HfN(100)", "family": "contacts to monolayer semiconductors", "design": {"channel": "SnS", "contact": "HfN", "face": null}, "system": "monolayer SnS on HfN(100)", "channel": "SnS", "contact": "HfN", "contact_structure": "rock salt", "contact_face": "(100)", "method": "One unstrained sheet on a slab of the contact, relaxed in r²SCAN+rVV10 by our DFT code, with 0.1 eV of Gaussian smearing, from a structure that the learned potential PET-MAD had chosen and relaxed. The free sheet's HSE06 band edges, with spin–orbit shifts from r²SCAN in VASP, are placed by the electrostatic potential at the sheet's innermost atoms. The values are the cells' weighted mean.", "check_against_measurements": {"summary": "Against published spectra of 18 monolayers on clean conductors (such as those of Bruix et al.), hole barriers were 0.20 eV off (root mean square, and 0.64 at worst), and the change from one channel to another 0.13 eV off, while three monolayer transistors' electron barriers (Xing et al. and Liu et al.) were 0.16 to 0.63 eV under the calculated ones. The change from one contact to another is much less sure: in those spectra it was 0.23 eV off, no better than predicting no change (0.20), and in devices, mostly of thicker flakes that were calculated as one sheet, it was 0.34 eV off against 0.42, a gain that rests on one laboratory's series, with only 5 of 14 large calculated changes measured at half their size or more. One more measured contact gave no result, as its relaxation didn't settle. A later comparison, with one spectrum each of MoSSe, WSSe, PtTe₂, phosphorene, arsenene and PbI₂ (such as that of Sakano et al.), was worse: their hole barriers were 0.38 eV off (0.73 for phosphorene), and a change of channel 0.41 eV, against 0.73 for predicting none. Beyond those, only the dichalcogenides of Mo and W, PtSe₂, InSe and GaSe were compared. The other properties, the metallic compounds and most of the other contacts weren't.", "properties": {"electron barrier": {"bar": "missed, with an error of 0.23 eV in a change of contact in spectra, against 0.20 for predicting no change, though it met the bar in devices and, over all the spectra, for a change of channel", "least_change_taken_as_resolved": "0.45 eV"}, "hole barrier": {"bar": "missed, with an error of 0.23 eV in a change of contact in spectra, against 0.20 for predicting no change, though it met the bar in devices and, over all the spectra, for a change of channel", "least_change_taken_as_resolved": "0.45 eV"}}, "failed": {"a barrier's change between two contacts, against spectra": "an error in a change of 0.23 eV, against a bar of 0.40 and 0.20 for predicting no change, though it beat that against devices"}}, "limits": "This is an ideal, clean and static contact to an undoped sheet, unlike a metal that is evaporated straight onto one. The free sheet's edges are moved rigidly, which leaves out the contact's screening of the gap and the mixing of their states. Barriers read from transistors can be far lower. Only pure Fe, Co and Ni have spin, and no charge density wave is looked for, though a contact's free top layer can relax into one. The sheet can shift one thin slab's work function by up to about 0.3 eV.", "caution": "Some of these results are doubtful; see the notes after them.", "definitions": "The electron barrier is the sheet's conduction edge less the Fermi level, and the hole barrier the Fermi level less its valence edge. The spacing is between the two facing planes of atoms. The work of separation parts the two without letting either relax.", "free_sheet": {"structure": "puckered", "lattice_A": [3.959, 4.351], "ionisation_energy_eV": 5.134, "electron_affinity_eV": 2.996}, "values": {"electron_barrier_eV": 0.783, "hole_barrier_eV": 1.355, "work_function_of_slab_underside_eV": 2.292, "vacuum_level_change_on_adding_sheet_eV": 1.611, "rigid_work_of_separation_J_per_m2": 2.071, "spacing_between_outer_planes_A": 2.955}, "cells": [{"contact_thickness": "4 planes", "contact_strains": [0.03, -0.0154], "area_A2": 103.35, "weight": 0.5, "values": {"electron_barrier_eV": 0.691, "hole_barrier_eV": 1.447, "work_function_of_slab_underside_eV": 2.292, "vacuum_level_change_on_adding_sheet_eV": 1.417, "rigid_work_of_separation_J_per_m2": 2.083, "spacing_between_outer_planes_A": 2.949}, "largest_force_eV_per_A": 0.011, "structure_from_learned_potential": {"cell_A": [[7.919, 4.351, 0.0], [-7.919, 8.701, 0.0], [0.0, 0.0, 27.004]], "symbols": ["Sn", "Sn", "S", "S", "Sn", "Sn", "S", "S", "Sn", "Sn", "S", "S", "Sn", "Sn", "S", "S", "Sn", "Sn", "S", "S", "Sn", "Sn", "S", "S", "Hf", "Hf", "Hf", "Hf", "Hf", "Hf", "Hf", "Hf", "Hf", "Hf", "N", "N", "N", "N", "N", "N", "N", "N", "N", "N", "Hf", "Hf", "Hf", "Hf", "Hf", "Hf", "Hf", "Hf", "Hf", "Hf", "N", "N", "N", "N", "N", "N", "N", "N", "N", "N", "Hf", "Hf", "Hf", "Hf", "Hf", "Hf", "Hf", "Hf", "Hf", "Hf", "N", "N", "N", "N", "N", "N", "N", "N", "N", "N", "Hf", "Hf", "Hf", "Hf", "Hf", "Hf", "Hf", "Hf", "Hf", "Hf", "N", "N", "N", "N", "N", "N", "N", "N", "N", "N"], "positions_A": [[0.083, 9.477, 16.733], [2.497, 11.767, 19.326], [0.371, 10.095, 19.213], [2.994, 11.845, 16.684], [0.323, 13.912, 16.819], [2.58, 15.816, 19.8], [0.896, 13.84, 19.308], [2.655, 16.14, 17.23], [4.342, 5.088, 16.868], [6.4, 7.425, 19.652], [4.291, 5.812, 19.291], [6.851, 7.444, 17.085], [4.426, 9.505, 16.695], [6.49, 11.44, 19.371], [4.788, 9.471, 19.308], [6.596, 11.474, 16.682], [4.607, 14.099, 16.8], [6.387, 16.023, 20.004], [4.588, 14.154, 19.446], [6.278, 16.63, 17.507], [8.594, 9.483, 16.773], [10.264, 11.86, 19.628], [8.558, 9.818, 19.304], [10.121, 12.321, 17.024], [-4.772, 7.824, 13.854], [-2.372, 3.908, 13.794], [-1.571, 6.98, 13.844], [-0.783, 10.039, 13.788], [0.008, 0.016, 13.78], [0.798, 3.04, 13.763], [1.593, 6.075, 13.79], [2.365, 9.116, 13.773], [3.963, 2.173, 13.788], [4.746, 5.223, 13.802], [5.954, 3.259, 13.848], [0.413, 8.03, 13.816], [1.189, 11.106, 13.807], [1.996, 1.096, 13.823], [2.774, 4.116, 13.823], [3.557, 7.178, 13.823], [-3.571, 5.893, 13.81], [-2.755, 8.901, 13.816], [-1.193, 1.968, 13.825], [-0.418, 4.993, 13.818], [1.188, 11.094, 11.548], [3.563, 7.178, 11.548], [-3.563, 5.873, 11.548], [-2.772, 8.919, 11.548], [-1.98, 11.964, 11.548], [-1.188, 1.958, 11.548], [-0.396, 5.003, 11.548], [0.396, 8.049, 11.548], [1.98, 1.088, 11.548], [2.772, 4.133, 11.548], [-3.959, 10.877, 11.662], [-1.584, 6.961, 11.662], [-0.792, 10.006, 11.662], [7.919, 4.351, 11.662], [0.792, 3.045, 11.662], [1.584, 6.091, 11.662], [2.376, 9.136, 11.662], [-4.751, 7.831, 11.662], [4.751, 5.221, 11.662], [-2.376, 3.916, 11.662], [-0.792, 10.006, 9.357], [1.584, 6.091, 9.357], [2.376, 9.136, 9.357], [-4.751, 7.831, 9.357], [-3.959, 10.877, 9.357], [4.751, 5.221, 9.357], [-2.376, 3.916, 9.357], [-1.584, 6.961, 9.357], [0.0, 0.0, 9.357], [0.792, 3.045, 9.357], [-5.939, 9.789, 9.277], [-3.563, 5.873, 9.277], [-2.772, 8.919, 9.277], [-1.98, 11.964, 9.277], [-1.188, 1.958, 9.277], [-0.396, 5.003, 9.277], [0.396, 8.049, 9.277], [1.188, 11.094, 9.277], [2.772, 4.133, 9.277], [3.563, 7.178, 9.277], [-2.772, 8.919, 7.173], [-0.396, 5.003, 7.173], [0.396, 8.049, 7.173], [1.188, 11.094, 7.173], [-5.939, 9.789, 7.173], [2.772, 4.133, 7.173], [3.563, 7.178, 7.173], [-3.563, 5.873, 7.173], [-1.98, 11.964, 7.173], [-1.188, 1.958, 7.173], [-7.919, 8.701, 7.0], [2.376, 9.136, 7.0], [-4.751, 7.831, 7.0], [3.959, 2.175, 7.0], [4.751, 5.221, 7.0], [-2.376, 3.916, 7.0], [-1.584, 6.961, 7.0], [-0.792, 10.006, 7.0], [0.792, 3.045, 7.0], [1.584, 6.091, 7.0]]}, "structure_after_dft": {"cell_A": [[7.919, 4.351, 0.0], [-7.919, 8.701, 0.0], [0.0, 0.0, 27.004]], "symbols": ["Sn", "Sn", "S", "S", "Sn", "Sn", "S", "S", "Sn", "Sn", "S", "S", "Sn", "Sn", "S", "S", "Sn", "Sn", "S", "S", "Sn", "Sn", "S", "S", "Hf", "Hf", "Hf", "Hf", "Hf", "Hf", "Hf", "Hf", "Hf", "Hf", "N", "N", "N", "N", "N", "N", "N", "N", "N", "N", "Hf", "Hf", "Hf", "Hf", "Hf", "Hf", "Hf", "Hf", "Hf", "Hf", "N", "N", "N", "N", "N", "N", "N", "N", "N", "N", "Hf", "Hf", "Hf", "Hf", "Hf", "Hf", "Hf", "Hf", "Hf", "Hf", "N", "N", "N", "N", "N", "N", "N", "N", "N", "N", "Hf", "Hf", "Hf", "Hf", "Hf", "Hf", "Hf", "Hf", "Hf", "Hf", "N", "N", "N", "N", "N", "N", "N", "N", "N", "N"], "positions_A": [[-0.038, 9.141, 17.047], [2.334, 11.888, 19.382], [0.337, 10.216, 19.416], [2.907, 12.041, 16.673], [-0.059, 13.776, 16.858], [2.39, 15.895, 19.738], [0.553, 13.874, 19.25], [2.378, 15.867, 17.172], [4.008, 4.824, 16.785], [5.754, 7.334, 19.479], [3.752, 5.36, 19.216], [6.007, 6.952, 16.947], [3.518, 9.53, 16.619], [6.324, 11.54, 18.675], [3.805, 9.083, 19.015], [6.018, 10.447, 16.307], [4.908, 14.17, 16.788], [6.26, 16.053, 20.115], [4.479, 14.244, 19.401], [6.102, 16.45, 17.6], [8.149, 8.738, 16.643], [9.653, 11.494, 19.131], [7.843, 9.255, 19.063], [9.787, 10.843, 16.457], [-4.779, 7.824, 13.91], [-2.378, 3.916, 13.86], [-1.599, 6.966, 13.897], [-0.766, 10.007, 13.884], [0.009, 0.009, 13.841], [0.801, 3.059, 13.864], [1.583, 6.103, 13.902], [2.368, 9.117, 13.856], [3.962, 2.165, 13.888], [4.756, 5.214, 13.855], [5.959, 3.262, 13.859], [0.383, 8.044, 13.811], [1.178, 11.098, 13.823], [1.991, 1.096, 13.836], [2.765, 4.121, 13.816], [3.59, 7.172, 13.798], [-3.588, 5.888, 13.751], [-2.766, 8.889, 13.806], [-1.193, 1.966, 13.818], [-0.409, 5.022, 13.736], [1.188, 11.094, 11.555], [3.563, 7.178, 11.555], [-3.563, 5.873, 11.555], [-2.772, 8.919, 11.555], [-1.98, 11.964, 11.555], [-1.188, 1.958, 11.555], [-0.396, 5.003, 11.555], [0.396, 8.049, 11.555], [1.98, 1.088, 11.555], [2.772, 4.133, 11.555], [-3.959, 10.877, 11.728], [-1.584, 6.961, 11.728], [-0.792, 10.006, 11.728], [7.919, 4.351, 11.728], [0.792, 3.045, 11.728], [1.584, 6.091, 11.728], [2.376, 9.136, 11.728], [-4.751, 7.831, 11.728], [4.751, 5.221, 11.728], [-2.376, 3.916, 11.728], [-0.792, 10.006, 9.427], [1.584, 6.091, 9.427], [2.376, 9.136, 9.427], [-4.751, 7.831, 9.427], [-3.959, 10.877, 9.427], [4.751, 5.221, 9.427], [-2.376, 3.916, 9.427], [-1.584, 6.961, 9.427], [0.0, 0.0, 9.427], [0.792, 3.045, 9.427], [-5.939, 9.789, 9.304], [-3.563, 5.873, 9.304], [-2.772, 8.919, 9.304], [-1.98, 11.964, 9.304], [-1.188, 1.958, 9.304], [-0.396, 5.003, 9.304], [0.396, 8.049, 9.304], [1.188, 11.094, 9.304], [2.772, 4.133, 9.304], [3.563, 7.178, 9.304], [-2.772, 8.919, 7.233], [-0.396, 5.003, 7.233], [0.396, 8.049, 7.233], [1.188, 11.094, 7.233], [-5.939, 9.789, 7.233], [2.772, 4.133, 7.233], [3.563, 7.178, 7.233], [-3.563, 5.873, 7.233], [-1.98, 11.964, 7.233], [-1.188, 1.958, 7.233], [-7.919, 8.701, 7.068], [2.376, 9.136, 7.068], [-4.751, 7.831, 7.068], [3.959, 2.175, 7.068], [4.751, 5.221, 7.068], [-2.376, 3.916, 7.068], [-1.584, 6.961, 7.068], [-0.792, 10.006, 7.068], [0.792, 3.045, 7.068], [1.584, 6.091, 7.068]]}}, {"contact_thickness": "5 planes", "contact_strains": [0.03, -0.0154], "area_A2": 103.35, "weight": 0.5, "values": {"electron_barrier_eV": 0.875, "hole_barrier_eV": 1.263, "work_function_of_slab_underside_eV": 2.291, "vacuum_level_change_on_adding_sheet_eV": 1.806, "rigid_work_of_separation_J_per_m2": 2.059, "spacing_between_outer_planes_A": 2.96}, "largest_force_eV_per_A": 0.031, "structure_from_learned_potential": {"cell_A": [[7.919, 4.351, 0.0], [-7.919, 8.701, 0.0], [0.0, 0.0, 29.282]], "symbols": ["Sn", "Sn", "S", "S", "Sn", "Sn", "S", "S", "Sn", "Sn", "S", "S", "Sn", "Sn", "S", "S", "Sn", "Sn", "S", "S", "Sn", "Sn", "S", "S", "Hf", "Hf", "Hf", "Hf", "Hf", "Hf", "Hf", "Hf", "Hf", "Hf", "N", "N", "N", "N", "N", "N", "N", "N", "N", "N", "Hf", "Hf", "Hf", "Hf", "Hf", "Hf", "Hf", "Hf", "Hf", "Hf", "N", "N", "N", "N", "N", "N", "N", "N", "N", "N", "Hf", "Hf", "Hf", "Hf", "Hf", "Hf", "Hf", "Hf", "Hf", "Hf", "N", "N", "N", "N", "N", "N", "N", "N", "N", "N", "Hf", "Hf", "Hf", "Hf", "Hf", "Hf", "Hf", "Hf", "Hf", "Hf", "N", "N", "N", "N", "N", "N", "N", "N", "N", "N", "Hf", "Hf", "Hf", "Hf", "Hf", "Hf", "Hf", "Hf", "Hf", "Hf", "N", "N", "N", "N", "N", "N", "N", "N", "N", "N"], "positions_A": [[0.041, 9.504, 18.998], [2.478, 11.781, 21.596], [0.342, 10.112, 21.48], [2.992, 11.868, 18.951], [0.312, 13.922, 19.085], [2.548, 15.835, 22.082], [0.88, 13.853, 21.578], [2.642, 16.156, 19.514], [4.331, 5.094, 19.127], [6.396, 7.45, 21.898], [4.283, 5.848, 21.541], [6.861, 7.471, 19.332], [4.426, 9.538, 18.952], [6.483, 11.472, 21.631], [4.789, 9.498, 21.57], [6.596, 11.483, 18.941], [4.574, 14.13, 19.072], [6.361, 16.037, 22.282], [4.557, 14.176, 21.724], [6.265, 16.648, 19.786], [8.595, 9.52, 19.031], [10.266, 11.909, 21.866], [8.559, 9.867, 21.558], [10.104, 12.384, 19.257], [-4.774, 7.827, 16.127], [-2.372, 3.906, 16.061], [-1.572, 6.983, 16.114], [-0.783, 10.041, 16.052], [0.007, 0.018, 16.046], [0.797, 3.04, 16.025], [1.592, 6.075, 16.054], [2.365, 9.114, 16.041], [3.964, 2.174, 16.052], [4.743, 5.223, 16.069], [5.954, 3.261, 16.124], [0.412, 8.032, 16.09], [1.19, 11.107, 16.085], [1.994, 1.098, 16.1], [2.773, 4.116, 16.1], [3.558, 7.177, 16.099], [-3.574, 5.894, 16.089], [-2.753, 8.903, 16.093], [-1.194, 1.967, 16.1], [-0.419, 4.993, 16.095], [1.188, 11.094, 13.832], [3.563, 7.178, 13.832], [-3.563, 5.873, 13.832], [-2.772, 8.919, 13.832], [-1.98, 11.964, 13.832], [-1.188, 1.958, 13.832], [-0.396, 5.003, 13.832], [0.396, 8.049, 13.832], [1.98, 1.088, 13.832], [2.772, 4.133, 13.832], [-3.959, 10.877, 13.903], [-1.584, 6.961, 13.903], [-0.792, 10.006, 13.903], [7.919, 4.351, 13.903], [0.792, 3.045, 13.903], [1.584, 6.091, 13.903], [2.376, 9.136, 13.903], [-4.751, 7.831, 13.903], [4.751, 5.221, 13.903], [-2.376, 3.916, 13.903], [-0.792, 10.006, 11.601], [1.584, 6.091, 11.601], [2.376, 9.136, 11.601], [-4.751, 7.831, 11.601], [-3.959, 10.877, 11.601], [4.751, 5.221, 11.601], [-2.376, 3.916, 11.601], [-1.584, 6.961, 11.601], [0.0, 0.0, 11.601], [0.792, 3.045, 11.601], [-5.939, 9.789, 11.586], [-3.563, 5.873, 11.586], [-2.772, 8.919, 11.586], [-1.98, 11.964, 11.586], [-1.188, 1.958, 11.586], [-0.396, 5.003, 11.586], [0.396, 8.049, 11.586], [1.188, 11.094, 11.586], [2.772, 4.133, 11.586], [3.563, 7.178, 11.586], [-2.772, 8.919, 9.35], [-0.396, 5.003, 9.35], [0.396, 8.049, 9.35], [1.188, 11.094, 9.35], [-5.939, 9.789, 9.35], [2.772, 4.133, 9.35], [3.563, 7.178, 9.35], [-3.563, 5.873, 9.35], [-1.98, 11.964, 9.35], [-1.188, 1.958, 9.35], [-7.919, 8.701, 9.325], [2.376, 9.136, 9.325], [-4.751, 7.831, 9.325], [3.959, 2.175, 9.325], [4.751, 5.221, 9.325], [-2.376, 3.916, 9.325], [-1.584, 6.961, 9.325], [-0.792, 10.006, 9.325], [0.792, 3.045, 9.325], [1.584, 6.091, 9.325], [-4.751, 7.831, 7.19], [-2.376, 3.916, 7.19], [-1.584, 6.961, 7.19], [-0.792, 10.006, 7.19], [-7.919, 8.701, 7.19], [0.792, 3.045, 7.19], [1.584, 6.091, 7.19], [2.376, 9.136, 7.19], [-3.959, 10.877, 7.19], [4.751, 5.221, 7.19], [-1.98, 11.964, 7.0], [0.396, 8.049, 7.0], [1.188, 11.094, 7.0], [-5.939, 9.789, 7.0], [2.772, 4.133, 7.0], [3.563, 7.178, 7.0], [-3.563, 5.873, 7.0], [-2.772, 8.919, 7.0], [-1.188, 1.958, 7.0], [-0.396, 5.003, 7.0]]}, "structure_after_dft": {"cell_A": [[7.919, 4.351, 0.0], [-7.919, 8.701, 0.0], [0.0, 0.0, 29.282]], "symbols": ["Sn", "Sn", "S", "S", "Sn", "Sn", "S", "S", "Sn", "Sn", "S", "S", "Sn", "Sn", "S", "S", "Sn", "Sn", "S", "S", "Sn", "Sn", "S", "S", "Hf", "Hf", "Hf", "Hf", "Hf", "Hf", "Hf", "Hf", "Hf", "Hf", "N", "N", "N", "N", "N", "N", "N", "N", "N", "N", "Hf", "Hf", "Hf", "Hf", "Hf", "Hf", "Hf", "Hf", "Hf", "Hf", "N", "N", "N", "N", "N", "N", "N", "N", "N", "N", "Hf", "Hf", "Hf", "Hf", "Hf", "Hf", "Hf", "Hf", "Hf", "Hf", "N", "N", "N", "N", "N", "N", "N", "N", "N", "N", "Hf", "Hf", "Hf", "Hf", "Hf", "Hf", "Hf", "Hf", "Hf", "Hf", "N", "N", "N", "N", "N", "N", "N", "N", "N", "N", "Hf", "Hf", "Hf", "Hf", "Hf", "Hf", "Hf", "Hf", "Hf", "Hf", "N", "N", "N", "N", "N", "N", "N", "N", "N", "N"], "positions_A": [[-0.433, 9.913, 19.276], [2.58, 12.36, 21.494], [0.503, 10.769, 21.559], [2.714, 11.967, 18.787], [0.091, 14.184, 19.047], [2.442, 16.726, 22.172], [0.911, 14.387, 21.374], [2.618, 16.318, 19.594], [4.179, 5.195, 19.087], [6.343, 8.01, 21.568], [3.866, 6.022, 21.384], [6.619, 7.728, 18.898], [4.192, 9.734, 18.967], [5.587, 13.209, 21.404], [4.282, 9.668, 21.482], [6.227, 11.378, 18.708], [4.23, 14.346, 19.033], [6.609, 16.875, 22.498], [4.674, 15.224, 22.698], [6.188, 16.945, 19.889], [8.403, 10.089, 19.007], [10.062, 12.367, 21.791], [8.134, 9.906, 21.426], [9.513, 12.615, 19.253], [-4.792, 7.837, 16.171], [-2.339, 3.878, 16.169], [-1.595, 6.99, 16.162], [-0.77, 10.048, 16.127], [0.001, 0.028, 16.096], [0.801, 3.04, 16.067], [1.58, 6.061, 16.098], [2.368, 9.096, 16.115], [3.972, 2.176, 16.132], [4.717, 5.229, 16.099], [5.953, 3.27, 16.13], [0.395, 8.05, 16.102], [1.192, 11.093, 16.082], [1.993, 1.09, 16.091], [2.761, 4.117, 16.131], [3.558, 7.189, 16.129], [-3.569, 5.904, 16.063], [-2.751, 8.899, 16.062], [-1.2, 1.954, 16.086], [-0.418, 4.99, 16.074], [1.188, 11.094, 13.864], [3.563, 7.178, 13.864], [-3.563, 5.873, 13.864], [-2.772, 8.919, 13.864], [-1.98, 11.964, 13.864], [-1.188, 1.958, 13.864], [-0.396, 5.003, 13.864], [0.396, 8.049, 13.864], [1.98, 1.088, 13.864], [2.772, 4.133, 13.864], [-3.959, 10.877, 13.907], [-1.584, 6.961, 13.907], [-0.792, 10.006, 13.907], [7.919, 4.351, 13.907], [0.792, 3.045, 13.907], [1.584, 6.091, 13.907], [2.376, 9.136, 13.907], [-4.751, 7.831, 13.907], [4.751, 5.221, 13.907], [-2.376, 3.916, 13.907], [-0.792, 10.006, 11.611], [1.584, 6.091, 11.611], [2.376, 9.136, 11.611], [-4.751, 7.831, 11.611], [-3.959, 10.877, 11.611], [4.751, 5.221, 11.611], [-2.376, 3.916, 11.611], [-1.584, 6.961, 11.611], [0.0, 0.0, 11.611], [0.792, 3.045, 11.611], [-5.939, 9.789, 11.635], [-3.563, 5.873, 11.635], [-2.772, 8.919, 11.635], [-1.98, 11.964, 11.635], [-1.188, 1.958, 11.635], [-0.396, 5.003, 11.635], [0.396, 8.049, 11.635], [1.188, 11.094, 11.635], [2.772, 4.133, 11.635], [3.563, 7.178, 11.635], [-2.772, 8.919, 9.4], [-0.396, 5.003, 9.4], [0.396, 8.049, 9.4], [1.188, 11.094, 9.4], [-5.939, 9.789, 9.4], [2.772, 4.133, 9.4], [3.563, 7.178, 9.4], [-3.563, 5.873, 9.4], [-1.98, 11.964, 9.4], [-1.188, 1.958, 9.4], [-7.919, 8.701, 9.364], [2.376, 9.136, 9.364], [-4.751, 7.831, 9.364], [3.959, 2.175, 9.364], [4.751, 5.221, 9.364], [-2.376, 3.916, 9.364], [-1.584, 6.961, 9.364], [-0.792, 10.006, 9.364], [0.792, 3.045, 9.364], [1.584, 6.091, 9.364], [-4.751, 7.831, 7.24], [-2.376, 3.916, 7.24], [-1.584, 6.961, 7.24], [-0.792, 10.006, 7.24], [-7.919, 8.701, 7.24], [0.792, 3.045, 7.24], [1.584, 6.091, 7.24], [2.376, 9.136, 7.24], [-3.959, 10.877, 7.24], [4.751, 5.221, 7.24], [-1.98, 11.964, 7.067], [0.396, 8.049, 7.067], [1.188, 11.094, 7.067], [-5.939, 9.789, 7.067], [2.772, 4.133, 7.067], [3.563, 7.178, 7.067], [-3.563, 5.873, 7.067], [-2.772, 8.919, 7.067], [-1.188, 1.958, 7.067], [-0.396, 5.003, 7.067]]}}], "notes_on_the_results": {"notes": ["a bond in the sheet has changed by over 10%, so the barriers only say where the free sheet's edges would lie"]}, "run_times": ["starting structure from the learned potential PET-MAD, 2 runs (104 to 124 atoms): 69 to 87 s each on 16 vCPUs (AMD EPYC).", "r²SCAN+rVV10 relaxation in our DFT code, 4 runs (104 to 124 atoms): 1,952 to 4,042 s each on 60 vCPUs (AMD EPYC, Intel Xeon).", "r²SCAN+rVV10 single point in our DFT code, 2 runs (104 to 124 atoms): 287 to 388 s each on 60 vCPUs (AMD EPYC, Intel Xeon).", "r²SCAN+rVV10 single points on the whole and its two parts in our DFT code, 2 runs (104 to 124 atoms): 210 to 409 s each on 60 vCPUs (AMD EPYC, Intel Xeon)."]}